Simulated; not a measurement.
{"formula": "MgZn4S5", "space_group": "P3m1", "property": "point defect", "of": {"defect": "N on S's site", "site": ["S", "1a", 0, 0, 0.1269]}, "method": {"name": "HSE06 supercell at one k-point, with the atoms held where r²SCAN left them after a search in PBEsol, and corrected for its size", "program": "VASP 6.6.1, with our DFT code for the band gap and the permittivities, and pydefect 0.10.1 for the correction", "known_error": "Only two deep acceptors' levels were checked, which were 0.06 and 0.13 eV deeper than measured; it binds localised holes less deeply than our study in r²SCAN, by up to 2 eV in the widest gaps."}, "notes": ["Only the nearest neighbours are listed, so longer bonds may be left out.", "The remaining notes are on the crystal's structure and ground state.", "The gap in r²SCAN is typically 20 to 30% too narrow, by our tests."], "caution": "Some of these results are doubtful; see the notes after them.", "values": {"host_band_gap_eV": 3.45, "stable_charges": null, "transition_levels": [{"charges": "+1/0", "above_valence_band_eV": null, "below_conduction_band_eV": null}, {"charges": "0/-1", "above_valence_band_eV": null, "below_conduction_band_eV": null}]}, "structure": {"cell": {"a": 3.844, "c": 31.549}, "sites": [["Mg", "1a", 0, 0, 0], ["Mg", "1a", 0, 0, 0.2048], ["Zn", "1a", 0, 0, 0.4055], ["Zn", "1a", 0, 0, 0.6023], ["Zn", "1a", 0, 0, 0.7991], ["Zn", "1b", "1/3", "2/3", 0.1022], ["Zn", "1b", "1/3", "2/3", 0.3071], ["Zn", "1b", "1/3", "2/3", 0.5039], ["Zn", "1b", "1/3", "2/3", 0.7007], ["Zn", "1b", "1/3", "2/3", 0.8974], ["S", "1a", 0, 0, 0.1269], ["S", "1a", 0, 0, 0.3313], ["S", "1a", 0, 0, 0.5281], ["S", "1a", 0, 0, 0.725], ["S", "1a", 0, 0, 0.9221], ["S", "1b", "1/3", "2/3", 0.0283], ["S", "1b", "1/3", "2/3", 0.2331], ["S", "1b", "1/3", "2/3", 0.4297], ["S", "1b", "1/3", "2/3", 0.6266], ["S", "1b", "1/3", "2/3", 0.8233]], "relaxed_in": "r²SCAN", "starting_structure": "a calculated one from the Alexandria database"}, "ground_state": {"method": "r²SCAN", "program": "our DFT code", "energy_above_hull_meV_per_atom": 18, "magnetic_order": "none"}, "notes_on_the_results": {"notes": ["Charges from +1 to −1 were calculated, in a supercell of 180 atoms whose images lie 11.5 Å apart. There, at one mean-value k-point, away from Γ, VASP relaxed twelve defect structures with PBEsol, and then, with r²SCAN, the best at each charge that the defect held. A relaxation stops, often at its first step in the second functional, once it is predicted to gain under 4 meV more in the first or 8 meV in the second, and that gain is counted. One that runs out of steps may have up to 50 meV left. The size correction (after Kumagai and Oba) uses a static permittivity of 8.0 to 8.2 by axis. Of three sites it is on the one that is lowest at a charge of −1, by 0.02 and 0.03 eV in PBEsol. Its other charges were started only there, and on another site its levels may differ. Of the ten sites that S has, only three were calculated.", "VASP then ran HSE06 on four of the defect's structures and on the perfect cell, with the atoms held. Those are the states that were stable in r²SCAN or might become so, and the hybrid hasn't tested any other charge. The valence-band top is the perfect cell's highest level, moved by r²SCAN's step from its k-point to the true top, and the gap of 3.5 eV is HSE06's by our DFT code.", "As the Fermi level rises through the gap, the defect's charge seems to go from +1 to 0, then −1. (+1/0) isn't settled: at a charge of 0, the study in r²SCAN, with self-interaction taken out, traps its hole, and the hybrid binds it less than that study does, and by under 0.6 eV if at all, on a structure from that study. The charge of +1 may not be stable at all, since the state at a charge of 0 may lie lower. (0/−1) isn't settled: at a charge of 0, the study in r²SCAN, with self-interaction taken out, traps its hole, and the hybrid binds it less than that study does, and by under 0.6 eV if at all, on a structure from that study. Whatever that state's energy, the charges +1 and −1 cross 0.14 eV above the valence-band top and 3.31 eV below the conduction-band bottom, so the acceptor level is at least that deep.", "Counting from the valence-band top, the study from r²SCAN's energies, in the same gap, has (0/−1) at 0.57 eV. That study's energy at a charge of 0 isn't plain r²SCAN's, whose self-interaction tends to spread a carrier. The trapped hole's energy is taken from its orbital, as calculated in the same structure without that carrier.", "At a charge of −1, it has 3 Zn at 1.96 Å and 1 Mg at 2.03 Å, where S had 3 Zn at 2.35 Å and 1 Mg at 2.46 Å. At a charge of +1, it has 1 S at 1.86 Å and 3 Zn at 1.98 to 2.12 Å, where S had 3 Zn at 2.35 Å and 1 Mg at 2.46 Å (of which 1 Mg is now 4.92 Å away), and lies 1.3 Å off the site, and one Mg atom has moved 1.2 Å away from the defect's site.", "With self-interaction taken out, the study in r²SCAN traps a hole 0.57 eV from the valence-band top, at a charge of 0. Methods can differ by half an eV or more on such a carrier, even on one structure.", "These further numbers aren't settled. A state at a charge of 0 isn't counted, since a carrier is bound less than in r²SCAN with its self-interaction taken out. If it is counted, then by HSE06's own states, at +1, 0 and −1, (+1/0) lies 0.02 eV above the valence-band top, and (0/−1) lies 0.25 eV above the valence-band top.", "No starting structure put a second hole into the first one's distortion, so a state with two may lie lower than any here, which would deepen its level or add one.", "HSE06 often makes so wide a gap too narrow, by a few tenths of an eV or, in the widest, by over 2 eV, so levels may lie further from one edge or both than is given, and one just inside the true gap may be missed."]}, "run_times": {"this_property": ["Our DFT code, r²SCAN single point (20 atoms, 36 k-points): 17 s on 4 vCPUs (AMD EPYC).", "Our DFT code, HSE06 single point (20 atoms, 36 k-points): 94 s on 16 vCPUs (AMD EPYC).", "Our DFT code, r²SCAN single point with band energies (20 atoms, 64 k-points, bands at 4 k-points): 37 s on 4 vCPUs (AMD EPYC).", "Our DFT code, r²SCAN DFPT Γ-point phonons, permittivity and Born charges with their ground state (20 atoms, 49 k-points, further k-points of its own for the field's response): 2.1 min on 16 vCPUs (AMD EPYC).", "pydefect, finite-size charge corrections, 20 runs: 2 to 7 s each on 4 vCPUs, summing to 80 s.", "Its runs, timed or not, include those on the perfect crystal, and the semilocal search for the defect's structures."]}}